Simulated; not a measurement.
{"formula": "HfPdSb", "space_group": "Pnma", "property": "dilute substitutional solute", "of": {"solute": "Si"}, "method": {"name": "r²SCAN supercell, relaxed in a fixed cell and corrected for its strain", "program": "dft", "known_error": "In pure non-magnetic metals, plain r²SCAN missed 22 measured heats of solution by 0.13 eV on average and up to 0.5, 32 changes of volume by 0.6 Å³ and up to 3.8, with transition metals' the worst, and 18 bindings with a vacancy by 0.07 eV and up to 0.2, and all three heats at saturation were 0.3 to 0.7 eV too high; no compound was checked."}, "notes": ["One atom of Si took the place of one of Sb or Pd or Hf in a supercell of 48 atoms that repeats every 10.4 Å, and the atoms were relaxed in the fixed cell. Each of three unlike sites was calculated.", "The values leave out spin–orbit coupling."], "values": {"replaces": "Sb", "heat_of_solution_from_its_element_eV": -1.54, "chemical_potential_of_the_replaced_atom_for_that_heat_from_its_element_eV": -0.64, "heat_of_solution_at_saturation_eV": -0.18, "change_of_volume_Å3_per_solute_atom": -8.4}, "structure": {"cell": {"a": 6.642, "b": 4.393, "c": 7.951}, "sites": [["Hf", "4c", 0.0166, 0.25, 0.2078], ["Pd", "4c", 0.1662, 0.25, 0.5754], ["Sb", "4c", 0.2578, 0.25, 0.9]], "relaxed_in": "r²SCAN", "starting_structure": "a calculated one from the Materials Cloud three-dimensional crystals database, as copied in the data set Massive Atomic Diversity"}, "ground_state": {"method": "r²SCAN", "program": "dft", "energy_above_hull_meV_per_atom": 117, "magnetic_order": "none"}, "notes_on_the_results": {"notes": ["Its heat of solution on Sb is −1.54 eV, counted from Si (space group Fd-3m), so dissolving it gives off heat. By these energies the host lies above a mixture of other phases, and so can't grow in equilibrium. The conditions that those would set stand in for its growth, with a chemical potential, counted from the element at 0 K, of −0.64 eV for Sb. The heat would be 1.23 eV on Pd and 1.67 eV on Hf. At saturation the heat on Sb is −0.18 eV, with chemical potentials, counted from the elements at 0 K, of −1.36 eV for Si and −0.64 eV for Sb, in equilibrium with solid HfPd₃ from the Materials Project, solid HfSb from the Materials Project, solid Hf₃Pd₄Sb₄ from OQMD and solid HfPdSi from the Materials Project. That heat depends on how stable solid Hf₃Pd₄Sb₄ really is, for which only a predicted structure was used. With little or no cost even then, it may dissolve far beyond the dilute limit, or form a compound that isn't listed. The host lies 117 meV per atom above its competing phases of other formulas, and is taken as level with them for the chemical potentials, which is a convention: setting them by the host and some of those phases could move a heat by many times that much.", "With the Si on Sb, relaxing moves the nearest atoms: 4 Pd by 0.21 Å inwards on average; 5 Hf by 0.04 to 0.20 Å inwards. The Si ends 0.06 Å off the site, and as nearest neighbours has 4 Pd at 2.44 to 2.51 Å and 5 Hf at 2.77 to 3.00 Å. By the cell's stress and the host's bulk modulus, each atom of Si would shrink the crystal by 8.4 Å³, or 43% of a mean atom's volume. For the fixed cell's strain, 0.02 eV has been taken off its energy there. This state has no moments, and no run started with one on the solute.", "On Pd the Si would change the volume by +5.6 Å³, and has 4 Sb at 2.71 to 2.92 Å and 6 Hf at 2.78 to 3.20 Å.", "With the Si on Hf, a check fails. One Hf lies 6.6 Å away, about as far as the supercell reaches, yet its bond to one Pd, which is 4.9 Å from the defect, goes from 3.24 to 3.61 Å. So the distortion may be that of the defect and its copies together, and a lone one's may differ. That bears only on a much dearer site's figure.", "No site between the atoms was calculated. Each cell was relaxed again after the Si had been pushed 0.3 Å off its place, so that no symmetry could hold it. That gained no more than 0.02 eV. A lower form may still have been missed. Zero-point motion and the entropy of vibrations are left out."]}, "run_times": {"this_property": ["Choice of a supercell: 2 s on 16 vCPUs (AMD EPYC).", "r²SCAN single point, 9 runs: from 23 s (12 atoms, 768 k-points) to 8.1 min (48 atoms, 192 k-points) on 16 vCPUs, summing to 23 min.", "r²SCAN relaxation in a fixed cell, 9 runs (48 atoms, 16 k-points): from 40 s (6 steps) to 2.5 min (8 steps) on 16 vCPUs, summing to 13 min.", "Together these used 9.4 vCPU-hours.", "Its runs, timed or not, include those on the perfect crystal, but not any shared ones behind its elements' energies and its competing phases."]}}